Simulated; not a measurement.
{"material": "RuSb on Ge(111)", "family": "metallic compounds on silicon and germanium", "design": {"semiconductor": "Ge", "face": "(111)", "contact": "RuSb"}, "name": "RuSb on Ge(111)", "semiconductor": "Ge", "semiconductor_face": "(111)", "contact": "RuSb", "contact_structure": "relaxed from COD 9009912", "contact_space_group": "Pnma", "spin": "none, so any magnetic order is left out", "terminating_element": null, "segregated_element": null, "method": "Periodic cells of alternating semiconductor and contact, each with two interfaces and its own orientation of the contact, which takes the strain. The learned potential PET-MAD chose each cell's endings and arrangement. Our DFT code then relaxed all but the semiconductor's middle in r²SCAN (PAW, 480 eV). A barrier joins r²SCAN's Fermi level to the bulk's HSE06 band edges through the electrostatic potential in that middle, with spin–orbit coupling in the valence edge. It and the interface energy are means of the cell's two interfaces. The interface energy is against the bulk semiconductor and the strained contact, whose strain energy is the learned potential's, at the chemical potentials given, which are in the middle of any range that is left free, and against the pure element for any added atoms. That with no reservoir has each cell at the potentials that favour it least, of those that the two crystals allow. A relaxation has settled once its forces are under 0.12 eV/Å and the next step promises under 0.03 eV, or once they are under 0.35 eV/Å and two steps have gained under 0.03 eV.", "check_against_measurements": {"summary": "This method failed its comparison with measurements on such contacts. Against published barriers of 12 compound contacts on Si and Ge, half of them sputtered nitrides and most with one reading, it was 0.30 eV off (root mean square). The difference between two contacts was 0.36 eV off, which is worse than the 0.26 eV of predicting none, and had the right sign in only 7 of 18 pairs that differ by 0.2 eV or more. Three of the nitrides, including the worst miss, had an amorphous layer at the interface, which the calculation lacks, but it fails without them too. SiGe and interface energies are unchecked. So these values are this method's, and aren't known to be a real contact's.", "properties": {}}, "known_limit": "In the comparison with measurements, six of the seven contacts on Ge whose electron barriers were calculated under 0.35 eV measure 0.49 to 0.60 eV. So a low calculated electron barrier on Ge, or a high one for holes, is probably not a real contact's.", "notes": ["every interface is clean and at 0 K; the search lets the outer 3 to 4 Å of each crystal mix, which for a reactive metal can take up most or all of the contact, as that may be only 11 Å thick", "the search is short and can miss the lowest arrangement, and the barriers have no image lowering or band bending", "the k-mesh is shifted to leave out the zone's centre, so states at a band's very edge aren't sampled; a negative barrier means that the Fermi level lies in the band, and its size is rough", "VASP supplied the band edges' small steps from the k-mesh to the true extrema, and the spin–orbit shift"], "caution": "Some of these results are doubtful; see the notes after them.", "electron_barrier_eV": 0.71, "hole_barrier_eV": -0.06, "hse06_band_gap_eV": 0.65, "interface_energy_J_per_m2": 0.37, "interface_energy_with_no_reservoir_J_per_m2": 0.43, "values_are": "means over the cells", "cells_without_a_result": 0, "barrier_standard_error_eV": 0.1, "barrier_standard_error_is": "from the 0.14 eV by which such a contact's cells usually scatter", "chemical_potentials_against_the_elements_eV": {"Ge": 0.0, "Ru": -0.15, "Sb": -0.15}, "cells": [{"contact_face": "(100)", "contact_strains_percent": [5.3, 5.1], "area_angstrom2": 55.8, "formula": "Ge64Ru20Sb24", "electron_barrier_eV": 0.67, "hole_barrier_eV": -0.01, "interface_energy_J_per_m2": 0.16, "k_mesh": [4, 4, 1], "largest_force_eV_per_angstrom": 0.084, "relaxation_settled": true, "thickest_mixed_layer_angstrom": 0.0, "contact_atoms": 44, "contact_atoms_over_3.6_angstrom_from_the_semiconductors": 36, "structure_from_the_learned_potential": {"lattice_angstrom": [[8.027, 0.0, 0.0], [-4.013, 6.951, 0.0], [-4.038, -0.008, 43.069]], "species": ["Sb", "Sb", "Sb", "Sb", "Ru", "Ru", "Ru", "Ru", "Sb", "Sb", "Sb", "Sb", "Ge", "Ge", "Ge", "Ge", "Ge", "Ge", "Ge", "Ge", "Ge", "Ge", "Ge", "Ge", "Ge", "Ge", "Ge", "Ge", "Ge", "Ge", "Ge", "Ge", "Ge", "Ge", "Ge", "Ge", "Ge", "Ge", "Ge", "Ge", "Ge", "Ge", "Ge", "Ge", "Ge", "Ge", "Ge", "Ge", "Ge", "Ge", "Ge", "Ge", "Ge", "Ge", "Ge", "Ge", "Ge", "Ge", "Ge", "Ge", "Ge", "Ge", "Ge", "Ge", "Ge", "Ge", "Ge", "Ge", "Ge", "Ge", "Ge", "Ge", "Ge", "Ge", "Ge", "Ge", "Sb", "Sb", "Sb", "Sb", "Ru", "Ru", "Ru", "Ru", "Sb", "Sb", "Sb", "Sb", "Ru", "Ru", "Ru", "Ru", "Sb", "Sb", "Sb", "Sb", "Ru", "Ru", "Ru", "Ru", "Sb", "Sb", "Sb", "Sb", "Ru", "Ru", "Ru", "Ru"], "cartesian_positions_angstrom": [[2.025, 1.173, -17.569], [0.018, 4.649, -17.569], [6.027, 1.168, -17.144], [4.02, 4.643, -17.144], [1.901, 3.418, -15.924], [-0.105, 6.894, -15.924], [-1.846, 3.574, -15.887], [0.161, 0.099, -15.887], [2.028, 5.808, -14.755], [4.035, 2.332, -14.755], [-1.993, 5.805, -14.477], [0.014, 2.329, -14.477], [2.015, 5.794, -12.011], [4.021, 2.318, -12.011], [-1.997, 5.796, -11.841], [0.01, 2.32, -11.841], [2.042, 3.493, -11.11], [4.049, 0.017, -11.11], [3.994, 6.937, -11.071], [6.001, 3.462, -11.072], [0.014, 6.955, -8.635], [2.021, 3.479, -8.635], [4.012, 6.946, -8.61], [6.019, 3.471, -8.61], [2.015, 1.159, -7.796], [0.008, 4.634, -7.797], [6.024, 1.157, -7.78], [4.017, 4.632, -7.78], [2.007, 1.158, -5.325], [0.0, 4.634, -5.325], [6.02, 1.158, -5.325], [4.013, 4.634, -5.325], [4.013, 2.317, -4.506], [2.007, 5.793, -4.506], [0.0, 2.317, -4.506], [-2.007, 5.793, -4.506], [4.013, 2.317, -2.048], [2.007, 5.793, -2.048], [0.0, 2.317, -2.048], [-2.007, 5.793, -2.048], [-2.007, 3.476, -1.229], [-4.013, 6.951, -1.229], [2.007, 3.476, -1.229], [0.0, 6.951, -1.229], [6.02, 3.476, 1.229], [4.013, 6.951, 1.229], [2.007, 3.476, 1.229], [0.0, 6.951, 1.229], [0.0, 4.634, 2.048], [2.007, 1.158, 2.048], [4.013, 4.634, 2.048], [6.02, 1.158, 2.048], [0.0, 4.634, 4.506], [2.007, 1.158, 4.506], [4.013, 4.634, 4.506], [6.02, 1.158, 4.506], [2.007, 5.793, 5.325], [4.013, 2.317, 5.325], [-2.007, 5.793, 5.325], [0.0, 2.317, 5.325], [-0.001, 2.319, 7.78], [-2.008, 5.795, 7.779], [4.007, 2.316, 7.797], [2.001, 5.791, 7.797], [-4.011, 6.956, 8.612], [-2.004, 3.48, 8.611], [1.995, 3.471, 8.636], [-0.012, 6.947, 8.636], [0.017, 0.018, 11.072], [-1.99, 3.493, 11.072], [-0.038, 6.936, 11.109], [1.969, 3.46, 11.109], [6.006, 1.159, 11.841], [3.999, 4.634, 11.841], [-0.009, 4.636, 12.012], [1.997, 1.16, 12.012], [6.011, 1.161, 14.474], [4.004, 4.637, 14.474], [1.992, 1.157, 14.751], [-0.015, 4.633, 14.751], [3.856, 6.866, 15.886], [5.863, 3.39, 15.886], [4.122, 0.072, 15.927], [2.116, 3.548, 15.927], [-2.008, 5.801, 17.144], [-0.001, 2.325, 17.144], [1.997, 5.795, 17.565], [4.004, 2.319, 17.565], [0.154, 0.098, 18.691], [-1.853, 3.574, 18.691], [-0.157, 6.867, 18.735], [1.849, 3.391, 18.735], [6.021, 1.169, 19.936], [4.015, 4.644, 19.936], [-0.008, 4.636, 20.339], [1.998, 1.161, 20.339], [3.84, 6.859, 21.518], [5.847, 3.384, 21.518], [4.17, 0.097, 21.55], [2.163, 3.573, 21.55], [-0.006, 2.322, 22.727], [-2.013, 5.798, 22.727], [1.988, 5.79, 23.132], [3.995, 2.315, 23.132], [0.137, 0.088, 24.334], [-1.87, 3.564, 24.334], [-0.177, 6.859, 24.38], [1.83, 3.384, 24.38]]}, "structure_relaxed_in_r2scan": {"lattice_angstrom": [[8.027, 0.0, 0.0], [-4.013, 6.951, 0.0], [-4.038, -0.007, 43.032]], "species": ["Sb", "Sb", "Sb", "Sb", "Ru", "Ru", "Ru", "Ru", "Sb", "Sb", "Sb", "Sb", "Ge", "Ge", "Ge", "Ge", "Ge", "Ge", "Ge", "Ge", "Ge", "Ge", "Ge", "Ge", "Ge", "Ge", "Ge", "Ge", "Ge", "Ge", "Ge", "Ge", "Ge", "Ge", "Ge", "Ge", "Ge", "Ge", "Ge", "Ge", "Ge", "Ge", "Ge", "Ge", "Ge", "Ge", "Ge", "Ge", "Ge", "Ge", "Ge", "Ge", "Ge", "Ge", "Ge", "Ge", "Ge", "Ge", "Ge", "Ge", "Ge", "Ge", "Ge", "Ge", "Ge", "Ge", "Ge", "Ge", "Ge", "Ge", "Ge", "Ge", "Ge", "Ge", "Ge", "Ge", "Sb", "Sb", "Sb", "Sb", "Ru", "Ru", "Ru", "Ru", "Sb", "Sb", "Sb", "Sb", "Ru", "Ru", "Ru", "Ru", "Sb", "Sb", "Sb", "Sb", "Ru", "Ru", "Ru", "Ru", "Sb", "Sb", "Sb", "Sb", "Ru", "Ru", "Ru", "Ru"], "cartesian_positions_angstrom": [[2.022, 1.168, -17.551], [0.016, 4.644, -17.551], [6.02, 1.162, -17.095], [4.013, 4.638, -17.095], [1.907, 3.389, -15.879], [-0.1, 6.864, -15.879], [-1.838, 3.578, -15.876], [0.169, 0.102, -15.876], [2.035, 5.788, -14.686], [4.042, 2.313, -14.686], [-1.996, 5.803, -14.438], [0.01, 2.328, -14.438], [2.028, 5.786, -11.982], [4.035, 2.311, -11.982], [-1.99, 5.798, -11.813], [0.016, 2.322, -11.813], [2.053, 3.486, -11.1], [4.06, 0.01, -11.1], [3.999, 6.941, -11.062], [6.006, 3.465, -11.062], [0.02, 6.954, -8.627], [2.026, 3.478, -8.627], [4.015, 6.95, -8.602], [6.022, 3.474, -8.602], [2.018, 1.159, -7.801], [0.012, 4.635, -7.801], [6.025, 1.161, -7.782], [4.018, 4.637, -7.782], [2.007, 1.158, -5.325], [0.0, 4.634, -5.325], [6.02, 1.158, -5.325], [4.013, 4.634, -5.325], [4.013, 2.317, -4.506], [2.007, 5.793, -4.506], [0.0, 2.317, -4.506], [-2.007, 5.793, -4.506], [4.013, 2.317, -2.048], [2.007, 5.793, -2.048], [0.0, 2.317, -2.048], [-2.007, 5.793, -2.048], [-2.007, 3.476, -1.229], [-4.013, 6.951, -1.229], [2.007, 3.476, -1.229], [0.0, 6.951, -1.229], [6.02, 3.476, 1.229], [4.013, 6.951, 1.229], [2.007, 3.476, 1.229], [0.0, 6.951, 1.229], [0.0, 4.634, 2.048], [2.007, 1.158, 2.048], [4.013, 4.634, 2.048], [6.02, 1.158, 2.048], [0.0, 4.634, 4.506], [2.007, 1.158, 4.506], [4.013, 4.634, 4.506], [6.02, 1.158, 4.506], [2.007, 5.793, 5.325], [4.013, 2.317, 5.325], [-2.007, 5.793, 5.325], [0.0, 2.317, 5.325], [-0.004, 2.318, 7.784], [-2.01, 5.794, 7.784], [4.003, 2.32, 7.802], [1.997, 5.796, 7.802], [-4.014, 6.956, 8.605], [-2.007, 3.481, 8.605], [1.988, 3.477, 8.63], [-0.018, 6.953, 8.63], [0.016, 0.016, 11.066], [-1.991, 3.492, 11.066], [-0.044, 6.947, 11.104], [1.963, 3.471, 11.104], [6.005, 1.16, 11.819], [3.999, 4.635, 11.819], [-0.019, 4.647, 11.986], [1.988, 1.171, 11.986], [6.013, 1.158, 14.446], [4.007, 4.634, 14.446], [1.982, 1.172, 14.694], [-0.024, 4.648, 14.694], [3.85, 6.86, 15.884], [5.857, 3.385, 15.884], [4.117, 0.096, 15.889], [2.11, 3.571, 15.889], [-2.002, 5.8, 17.104], [0.004, 2.324, 17.104], [1.997, 5.794, 17.559], [4.004, 2.318, 17.559], [0.166, 0.114, 18.706], [-1.84, 3.589, 18.706], [-0.175, 6.85, 18.701], [1.832, 3.374, 18.701], [6.018, 1.172, 19.898], [4.011, 4.647, 19.898], [-0.013, 4.64, 20.342], [1.994, 1.165, 20.342], [3.824, 6.84, 21.534], [5.83, 3.364, 21.534], [4.184, 0.117, 21.509], [2.177, 3.592, 21.509], [-0.006, 2.316, 22.702], [-2.013, 5.792, 22.702], [1.989, 5.784, 23.145], [3.996, 2.308, 23.145], [0.156, 0.105, 24.341], [-1.851, 3.581, 24.341], [-0.185, 6.843, 24.336], [1.822, 3.367, 24.336]]}}, {"contact_face": "(010)", "contact_strains_percent": [5.3, 2.4], "area_angstrom2": 83.7, "formula": "Ge96Ru30Sb32", "electron_barrier_eV": 0.75, "hole_barrier_eV": -0.1, "interface_energy_J_per_m2": 0.59, "k_mesh": [4, 2, 1], "largest_force_eV_per_angstrom": 0.093, "relaxation_settled": true, "thickest_mixed_layer_angstrom": 0.0, "contact_atoms": 62, "contact_atoms_over_3.6_angstrom_from_the_semiconductors": 48, "structure_from_the_learned_potential": {"lattice_angstrom": [[0.0, 6.951, 0.0], [-12.04, 0.0, 0.0], [-5.254, 2.128, 41.091]], "species": ["Ru", "Ru", "Sb", "Sb", "Ru", "Sb", "Sb", "Ru", "Ru", "Sb", "Ru", "Ru", "Sb", "Sb", "Sb", "Ge", "Ge", "Ge", "Ge", "Ge", "Ge", "Ge", "Ge", "Ge", "Ge", "Ge", "Ge", "Ge", "Ge", "Ge", "Ge", "Ge", "Ge", "Ge", "Ge", "Ge", "Ge", "Ge", "Ge", "Ge", "Ge", "Ge", "Ge", "Ge", "Ge", "Ge", "Ge", "Ge", "Ge", "Ge", "Ge", "Ge", "Ge", "Ge", "Ge", "Ge", "Ge", "Ge", "Ge", "Ge", "Ge", "Ge", "Ge", "Ge", "Ge", "Ge", "Ge", "Ge", "Ge", "Ge", "Ge", "Ge", "Ge", "Ge", "Ge", "Ge", "Ge", "Ge", "Ge", "Ge", "Ge", "Ge", "Ge", "Ge", "Ge", "Ge", "Ge", "Ge", "Ge", "Ge", "Ge", "Ge", "Ge", "Ge", "Ge", "Ge", "Ge", "Ge", "Ge", "Ge", "Ge", "Ge", "Ge", "Ge", "Ge", "Ge", "Ge", "Ge", "Ge", "Ge", "Ge", "Sb", "Sb", "Sb", "Sb", "Ru", "Ru", "Ru", "Ru", "Sb", "Ru", "Sb", "Sb", "Sb", "Ru", "Ru", "Sb", "Sb", "Ru", "Ru", "Ru", "Ru", "Sb", "Sb", "Sb", "Sb", "Ru", "Ru", "Sb", "Sb", "Ru", "Ru", "Sb", "Sb", "Ru", "Ru", "Ru", "Ru", "Sb", "Sb", "Sb", "Sb", "Ru", "Ru", "Sb", "Sb", "Ru", "Ru"], "cartesian_positions_angstrom": [[-7.929, 2.715, -16.221], [-4.949, 2.099, -16.179], [-3.696, 4.624, -16.058], [-6.79, 0.181, -16.109], [-10.91, 2.208, -16.047], [-0.645, 0.273, -15.957], [-9.57, 4.726, -16.003], [-1.899, 2.732, -16.019], [-5.138, 6.132, -14.516], [-6.205, 3.73, -14.515], [-1.998, 5.693, -14.415], [-10.781, 6.208, -14.357], [-9.186, 1.353, -14.299], [-3.305, 1.186, -14.273], [-0.144, 3.766, -14.246], [-5.873, 5.96, -12.163], [-10.044, 5.782, -12.078], [-2.058, 5.813, -11.994], [-8.171, 2.214, -11.904], [-0.047, 2.457, -11.849], [-3.896, 2.228, -11.83], [-6.024, 3.503, -11.429], [-0.015, 0.034, -11.205], [-7.998, 6.844, -11.12], [-10.063, 3.534, -11.015], [-2.027, 3.562, -10.973], [-3.977, 6.915, -10.915], [-6.027, 3.459, -8.799], [-12.027, 0.03, -8.691], [-8.0, 6.92, -8.647], [-10.021, 3.492, -8.57], [-2.017, 3.496, -8.543], [-4.01, 6.936, -8.509], [-6.026, 1.185, -7.799], [-10.015, 1.148, -7.803], [-7.982, 4.615, -7.794], [-12.036, 4.674, -7.783], [-4.064, 4.602, -7.776], [-1.982, 1.16, -7.771], [-6.02, 1.158, -5.325], [-8.027, 4.634, -5.325], [-2.007, 1.158, -5.325], [-4.013, 4.634, -5.325], [-10.033, 1.158, -5.325], [0.0, 4.634, -5.325], [-4.013, 2.317, -4.506], [-6.02, 5.793, -4.506], [0.0, 2.317, -4.506], [-2.007, 5.793, -4.506], [-8.027, 2.317, -4.506], [-10.033, 5.793, -4.506], [-4.013, 2.317, -2.048], [-6.02, 5.793, -2.048], [0.0, 2.317, -2.048], [-2.007, 5.793, -2.048], [-8.027, 2.317, -2.048], [-10.033, 5.793, -2.048], [-2.007, 3.476, -1.229], [-4.013, 6.951, -1.229], [-10.033, 3.476, -1.229], [0.0, 6.951, -1.229], [-6.02, 3.476, -1.229], [-8.027, 6.951, -1.229], [-2.007, 3.476, 1.229], [-4.013, 6.951, 1.229], [-10.033, 3.476, 1.229], [0.0, 6.951, 1.229], [-6.02, 3.476, 1.229], [-8.027, 6.951, 1.229], [0.0, 4.634, 2.048], [-2.007, 1.158, 2.048], [-8.027, 4.634, 2.048], [-10.033, 1.158, 2.048], [-4.013, 4.634, 2.048], [-6.02, 1.158, 2.048], [0.0, 4.634, 4.506], [-2.007, 1.158, 4.506], [-8.027, 4.634, 4.506], [-10.033, 1.158, 4.506], [-4.013, 4.634, 4.506], [-6.02, 1.158, 4.506], [-10.033, 5.793, 5.325], [0.0, 2.317, 5.325], [-6.02, 5.793, 5.325], [-8.027, 2.317, 5.325], [-2.007, 5.793, 5.325], [-4.013, 2.317, 5.325], [-6.03, 5.815, 7.744], [-3.998, 2.318, 7.771], [-8.078, 2.333, 7.788], [-1.996, 5.777, 7.804], [-10.044, 5.77, 7.809], [-12.035, 2.319, 7.823], [-6.033, 3.49, 8.486], [-8.033, 0.007, 8.583], [-4.023, 6.944, 8.583], [-12.033, 6.946, 8.671], [-2.01, 3.46, 8.683], [-10.054, 3.48, 8.774], [-6.03, 3.539, 10.879], [-8.003, 6.93, 11.03], [-4.054, 6.911, 11.03], [-12.042, 6.903, 11.158], [-2.059, 3.476, 11.178], [-10.039, 3.541, 11.329], [-6.023, 1.277, 11.763], [-2.063, 1.087, 11.924], [-9.991, 1.106, 12.008], [-4.116, 4.606, 11.989], [-7.89, 4.645, 12.051], [-0.122, 4.66, 12.21], [-5.937, 2.444, 14.241], [-2.704, 6.802, 14.294], [-8.974, 0.003, 14.341], [-11.915, 2.316, 14.48], [-7.341, 4.894, 14.421], [-4.075, 4.364, 14.409], [-0.925, 4.774, 14.532], [-4.173, 1.383, 16.009], [-8.559, 3.37, 16.022], [-7.203, 0.865, 16.043], [-5.424, 5.881, 15.959], [-11.329, 5.776, 16.145], [-2.372, 3.272, 16.069], [-10.202, 1.364, 16.277], [-1.12, 0.746, 16.236], [-5.958, 2.382, 17.803], [-11.97, 2.398, 17.957], [-7.144, 4.854, 17.769], [-1.146, 4.86, 17.899], [-4.159, 4.3, 17.773], [-10.148, 4.292, 17.997], [-2.982, 6.775, 17.854], [-8.886, 6.774, 17.941], [-5.413, 5.785, 19.624], [-11.418, 5.867, 19.688], [-4.198, 1.386, 19.594], [-10.152, 1.403, 19.676], [-2.454, 3.336, 19.646], [-8.324, 3.34, 19.673], [-1.186, 0.814, 19.664], [-7.136, 0.82, 19.645], [-5.91, 2.313, 21.481], [-11.952, 2.384, 21.42], [-7.135, 4.861, 21.511], [-1.182, 4.877, 21.426], [-4.189, 4.299, 21.47], [-10.147, 4.289, 21.437], [-2.999, 6.823, 21.434], [-8.88, 6.814, 21.461], [-5.368, 5.863, 23.291], [-11.405, 5.858, 23.157], [-4.184, 1.38, 23.336], [-10.192, 1.385, 23.218], [-2.432, 3.298, 23.169], [-8.357, 3.3, 23.25], [-1.18, 0.815, 23.13], [-7.167, 0.826, 23.326]]}, "structure_relaxed_in_r2scan": {"lattice_angstrom": [[0.0, 6.951, 0.0], [-12.04, 0.0, 0.0], [-5.22, 2.121, 41.002]], "species": ["Ru", "Ru", "Sb", "Sb", "Ru", "Sb", "Sb", "Ru", "Ru", "Sb", "Ru", "Ru", "Sb", "Sb", "Sb", "Ge", "Ge", "Ge", "Ge", "Ge", "Ge", "Ge", "Ge", "Ge", "Ge", "Ge", "Ge", "Ge", "Ge", "Ge", "Ge", "Ge", "Ge", "Ge", "Ge", "Ge", "Ge", "Ge", "Ge", "Ge", "Ge", "Ge", "Ge", "Ge", "Ge", "Ge", "Ge", "Ge", "Ge", "Ge", "Ge", "Ge", "Ge", "Ge", "Ge", "Ge", "Ge", "Ge", "Ge", "Ge", "Ge", "Ge", "Ge", "Ge", "Ge", "Ge", "Ge", "Ge", "Ge", "Ge", "Ge", "Ge", "Ge", "Ge", "Ge", "Ge", "Ge", "Ge", "Ge", "Ge", "Ge", "Ge", "Ge", "Ge", "Ge", "Ge", "Ge", "Ge", "Ge", "Ge", "Ge", "Ge", "Ge", "Ge", "Ge", "Ge", "Ge", "Ge", "Ge", "Ge", "Ge", "Ge", "Ge", "Ge", "Ge", "Ge", "Ge", "Ge", "Ge", "Ge", "Ge", "Sb", "Sb", "Sb", "Sb", "Ru", "Ru", "Ru", "Ru", "Sb", "Ru", "Sb", "Sb", "Sb", "Ru", "Ru", "Sb", "Sb", "Ru", "Ru", "Ru", "Ru", "Sb", "Sb", "Sb", "Sb", "Ru", "Ru", "Sb", "Sb", "Ru", "Ru", "Sb", "Sb", "Ru", "Ru", "Ru", "Ru", "Sb", "Sb", "Sb", "Sb", "Ru", "Ru", "Sb", "Sb", "Ru", "Ru"], "cartesian_positions_angstrom": [[-7.944, 2.749, -16.23], [-4.992, 2.095, -16.168], [-3.726, 4.606, -16.04], [-6.836, 0.185, -16.056], [-10.916, 2.204, -16.026], [-0.687, 0.303, -15.927], [-9.614, 4.712, -15.966], [-1.926, 2.73, -15.996], [-5.147, 6.121, -14.511], [-6.245, 3.738, -14.518], [-2.011, 5.681, -14.427], [-10.813, 6.221, -14.343], [-9.175, 1.337, -14.283], [-3.322, 1.183, -14.245], [-0.159, 3.745, -14.197], [-5.852, 5.926, -12.132], [-10.018, 5.796, -12.069], [-2.049, 5.837, -11.998], [-8.152, 2.231, -11.88], [-0.044, 2.456, -11.819], [-3.913, 2.238, -11.807], [-6.006, 3.523, -11.305], [-0.009, 0.023, -11.198], [-7.97, 6.85, -11.121], [-10.058, 3.547, -11.019], [-2.031, 3.571, -10.977], [-3.968, 6.921, -10.913], [-6.029, 3.46, -8.722], [-12.016, 0.034, -8.673], [-8.002, 6.92, -8.644], [-10.022, 3.492, -8.572], [-2.015, 3.5, -8.542], [-3.999, 6.948, -8.506], [-6.026, 1.168, -7.8], [-10.009, 1.148, -7.808], [-8.001, 4.62, -7.792], [-12.033, 4.668, -7.789], [-4.044, 4.614, -7.776], [-1.976, 1.164, -7.777], [-6.02, 1.158, -5.325], [-8.027, 4.634, -5.325], [-2.007, 1.158, -5.325], [-4.013, 4.634, -5.325], [-10.033, 1.158, -5.325], [0.0, 4.634, -5.325], [-4.013, 2.317, -4.506], [-6.02, 5.793, -4.506], [0.0, 2.317, -4.506], [-2.007, 5.793, -4.506], [-8.027, 2.317, -4.506], [-10.033, 5.793, -4.506], [-4.013, 2.317, -2.048], [-6.02, 5.793, -2.048], [0.0, 2.317, -2.048], [-2.007, 5.793, -2.048], [-8.027, 2.317, -2.048], [-10.033, 5.793, -2.048], [-2.007, 3.476, -1.229], [-4.013, 6.951, -1.229], [-10.033, 3.476, -1.229], [0.0, 6.951, -1.229], [-6.02, 3.476, -1.229], [-8.027, 6.951, -1.229], [-2.007, 3.476, 1.229], [-4.013, 6.951, 1.229], [-10.033, 3.476, 1.229], [0.0, 6.951, 1.229], [-6.02, 3.476, 1.229], [-8.027, 6.951, 1.229], [0.0, 4.634, 2.048], [-2.007, 1.158, 2.048], [-8.027, 4.634, 2.048], [-10.033, 1.158, 2.048], [-4.013, 4.634, 2.048], [-6.02, 1.158, 2.048], [0.0, 4.634, 4.506], [-2.007, 1.158, 4.506], [-8.027, 4.634, 4.506], [-10.033, 1.158, 4.506], [-4.013, 4.634, 4.506], [-6.02, 1.158, 4.506], [-10.033, 5.793, 5.325], [0.0, 2.317, 5.325], [-6.02, 5.793, 5.325], [-8.027, 2.317, 5.325], [-2.007, 5.793, 5.325], [-4.013, 2.317, 5.325], [-6.024, 5.802, 7.742], [-4.007, 2.308, 7.775], [-8.079, 2.326, 7.795], [-2.002, 5.77, 7.809], [-10.042, 5.768, 7.819], [-12.037, 2.319, 7.831], [-6.036, 3.482, 8.48], [-8.016, -0.007, 8.574], [-4.029, 6.936, 8.577], [-12.039, 6.94, 8.658], [-2.02, 3.448, 8.671], [-10.055, 3.47, 8.775], [-6.038, 3.543, 10.878], [-7.982, 6.907, 11.024], [-4.051, 6.911, 11.031], [-12.048, 6.88, 11.146], [-2.075, 3.482, 11.176], [-10.052, 3.526, 11.336], [-6.017, 1.282, 11.751], [-2.051, 1.094, 11.911], [-9.978, 1.068, 11.958], [-4.128, 4.611, 12.005], [-7.906, 4.623, 12.059], [-0.13, 4.644, 12.203], [-5.939, 2.423, 14.222], [-2.688, 6.811, 14.28], [-9.012, -0.013, 14.333], [-11.925, 2.295, 14.466], [-7.323, 4.915, 14.425], [-4.087, 4.353, 14.437], [-0.943, 4.772, 14.53], [-4.155, 1.377, 15.989], [-8.538, 3.361, 16.002], [-7.22, 0.857, 16.042], [-5.403, 5.903, 15.958], [-11.314, 5.78, 16.106], [-2.354, 3.255, 16.068], [-10.217, 1.408, 16.298], [-1.107, 0.739, 16.271], [-5.958, 2.392, 17.766], [-11.976, 2.437, 17.946], [-7.136, 4.854, 17.746], [-1.141, 4.859, 17.886], [-4.157, 4.297, 17.76], [-10.128, 4.316, 17.984], [-2.992, 6.758, 17.835], [-8.886, 6.764, 17.913], [-5.402, 5.788, 19.598], [-11.411, 5.886, 19.656], [-4.174, 1.388, 19.56], [-10.142, 1.405, 19.634], [-2.447, 3.346, 19.626], [-8.295, 3.342, 19.642], [-1.173, 0.842, 19.647], [-7.118, 0.83, 19.593], [-5.918, 2.313, 21.446], [-11.953, 2.406, 21.39], [-7.152, 4.863, 21.493], [-1.182, 4.881, 21.408], [-4.204, 4.306, 21.449], [-10.153, 4.314, 21.401], [-3.024, 6.821, 21.402], [-8.88, 6.821, 21.416], [-5.357, 5.874, 23.263], [-11.392, 5.894, 23.101], [-4.184, 1.376, 23.3], [-10.188, 1.376, 23.16], [-2.43, 3.282, 23.122], [-8.347, 3.276, 23.21], [-1.192, 0.836, 23.065], [-7.16, 0.825, 23.276]]}}], "notes_on_the_results": {"notes": ["at hole barriers under 0.02 eV the Fermi level is inside r²SCAN's own valence band, whose holes may hold the barrier up", "the search could add or remove atoms at the chemical potentials given, as if from a reservoir, and the interface energy includes what that gained; had the two crystals been their only source, with pure elements left over, the same cells would give 0.43 J/m², or less if those elements reacted in turn"]}, "run_times": ["structure search with the learned potential PET-MAD, 2 runs (108 to 158 atoms): 804 to 1,027 s each on 16 vCPUs (AMD EPYC).", "r²SCAN relaxation in our DFT code, 2 runs (108 to 158 atoms): 109 to 210 s each on 16 vCPUs (AMD EPYC).", "r²SCAN single point in our DFT code (108 atoms): 493 s on 16 vCPUs (AMD EPYC).", "r²SCAN single point in our DFT code (158 atoms): 101 s on 60 vCPUs (AMD EPYC)."]}